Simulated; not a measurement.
{"formula": "Rh4Cu5", "space_group": "I4/mmm", "property": "electric field gradients and quadrupole couplings", "method": {"name": "r²SCAN", "program": "dft", "known_error": "In our tests on 74 crystals, none a known magnet or with a U, 83 quadrupole couplings lay typically 10% from the measured ones, but small ones can be far off, and in four salts with nearly degenerate d orbitals Fe's Mössbauer splittings were mostly 1.6 to 3 times too large."}, "notes": ["The gradients are those of the magnetic state, whose order, uneven filling of the orbitals or slight distortion can give a site a gradient or an asymmetry that the structure's symmetry forbids. An NQR line leaves out the hyperfine field of that order, which would split it."], "caution": "Some of these results are doubtful; see the notes after them.", "values": {"sites": null}, "structure": {"cell": {"a": 7.751, "c": 3.779}, "sites": [["Rh", "8i", 0.331, 0, 0], ["Cu", "2a", 0, 0, 0], ["Cu", "8h", 0.3363, 0.3363, 0]], "relaxed_in": "r²SCAN", "starting_structure": "a calculated one from the Alexandria database"}, "ground_state": {"method": "r²SCAN", "program": "dft", "energy_above_hull_meV_per_atom": 68, "magnetic_order": "ferromagnetic", "kind_of_order_is_decided_in_this_method": false}, "notes_on_the_results": {"notes": ["The gradients are for atoms at rest. Vzz is the tensor's principal value of largest size, in 10²¹ V/m², and η its asymmetry. C_Q is the size of eQVzz/h, for ⁶³Cu, which has spin 3/2 and Q = −220 mb (Stone, IAEA, INDC(NDS)-0833, 2021). A site's number counts its element's sites in the structure's order. None is given as a value, since a gradient at Cu didn't settle.", "The gradient at Cu1 didn't settle, since its Vzz of about +0.24 changes by 0.08 on a coarser mesh of k-points.", "At Cu2, Vzz = +0.64 at right angles to c and η = 0.30, so ⁶³Cu has C_Q = 3.40 MHz and its NQR line at 1.72 MHz. A coarser mesh of k-points changes it by 6%.", "By Löwdin's projections, Cu2's d orbitals hold 9.72 electrons, and dxy + dx²−y² − (dxz + dyz)/2 − dz² is +0.04, with z along the axis of Vzz. These counts move charge from anions to cations, so they compare only between sites with like neighbours, and to about 0.03 electron. A positive imbalance makes Vzz more positive, but uneven p orbitals, which aren't counted, often outweigh it.", "Vzz at other sites: Rh −2.20.", "At another element's site that isn't called unsure, a coarser mesh of k-points may change the gradient by up to a quarter, or by 0.04 × 10²¹ V/m² where it is small.", "The remaining notes are on the crystal's structure and ground state.", "The magnetic order is undecided, since the lowest states are too close to rank with confidence. DFT often gives a metal weak moments that the real one lacks, so this one's may not be real."]}, "run_times": {"this_property": ["r²SCAN single point with electric field gradients, 2 runs (9 atoms, spin-polarised): 71 s (1,536 k-points) and 2.9 min (3,993 k-points) on 16 vCPUs (Intel Xeon).", "r²SCAN single point (9 atoms, 1,029 k-points, spin-polarised): 53 s on 16 vCPUs (Intel Xeon).", "Together these used 79 vCPU-minutes."]}}